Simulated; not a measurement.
{"formula": "LiNiPt2", "space_group": "Cmmm", "property": "magnetic ground state among collinear orders", "method": {"name": "r²SCAN", "program": "dft", "known_error": "On metals of V to Ni other than oxides and halides in our tests, it told rightly whether a magnet has a net moment or is an antiferromagnet in 82 of 96, made strong magnets' net moments 14% too large on average, and gave moments to 13 of 22 that have no magnetic order. Its competing phases and elements may have used any of our builds. Put on one zero, their energies agreed within 0.13 meV per atom in nine of ten, but about one magnetic run in fifty ended in another state."}, "notes": ["The moments are spins alone, and a site's is that within a sphere whose radius is about 0.4 of its atom's shortest bond.", "The values with spin–orbit coupling rest on a further run, with no atom moved and the spins started along c. All the others leave it out.", "Plain r²SCAN's moments in the antiferromagnetic metals that we tested were about right where the measured ones are large, but 1 to 2 μB too high where those are about 2 μB or less. Plain r²SCAN also gives moments, small or large, to many metals that have no magnetic order."], "caution": "Some of these results are doubtful; see the notes after them.", "structure": {"cell": {"a": 5.46, "b": 7.023, "c": 2.706}, "sites": [["Li", "2a", 0, 0, 0], ["Ni", "2b", 0.5, 0, 0], ["Pt", "4f", 0.25, 0.25, 0.5]], "relaxed_in": "r²SCAN", "starting_structure": "a calculated one from the Alexandria database"}, "values": {"magnetic_order": "antiferromagnetic", "kind_of_order_is_decided_in_this_method": true, "net_moment_μB_per_formula_unit": 0.0, "site_moments_μB": {"Ni": [0.79, -0.79]}, "with_spin_orbit": {"sizes_of_spin_moments_μB": {"Ni": 0.75}}, "without_it_on_the_same_k_points": {"sizes_of_spin_moments_μB": {"Ni": 0.78}}, "list_of_orders": [{"order": "the ground state's order (spins opposed in all of the Ni–Ni pairs at 2.70 Å and none at 4.48 Å)", "energy_meV_per_magnetic_atom": -32}, {"order": "parallel spins", "energy_meV_per_magnetic_atom": 0}, {"order": "spins opposed in none of the Ni–Ni pairs at 2.70 Å and all at 4.48 Å", "energy_meV_per_magnetic_atom": 3.1}, {"order": "spins opposed in half of the Ni–Ni pairs at 2.70 Å and none at 4.48 Å (0.5 μB on Ni)", "energy_meV_per_magnetic_atom": 8.9}]}, "ground_state": {"method": "r²SCAN", "program": "dft", "energy_above_hull_meV_per_atom": 22}, "notes_on_the_results": {"notes": ["By their coarse meshes of k-points, the list's energies can be several meV off.", "Spins are opposed in all of the Ni–Ni pairs at 2.71 Å. The spins form alternating (001) layers, 2.7 Å apart.", "This is the lowest state found from ten collinear starts. The list's distances and energies, per Ni, are from rougher runs with fewer k-points, on the structure relaxed from parallel spins. With the two compared states relaxed and with the full k-points, this state lies 26 meV per Ni below parallel spins. The list leaves out further states, from +10.2 up."]}}